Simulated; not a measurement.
{"formula": "Mg2Ti5C3", "space_group": "R-3m", "property": "plasma frequency and Fermi velocity", "method": {"name": "r²SCAN", "program": "The DFT code and BoltzTraP2 26.3.1", "known_error": "In our tests on 28 metals, its plasma frequencies missed the measured ones by 13% in the median and were mostly too high, most of all in the magnets Fe and FeSn, at 1.7 and 2.6 times the measured."}, "notes": ["BoltzTraP2 interpolated the bands from 2893 irreducible k-points. The sums over the Fermi surface are at 300 K, without spin–orbit coupling. The plasma frequency is Drude's, unscreened. All electrons are taken to have one mean free path λ, which isn't calculated. Correlations that make electrons heavier are left out."], "values": {"plasma_frequency_eV": 3.31, "rms_fermi_velocity_1e5_m_per_s": 3.76, "resistivity_times_mean_free_path_1e-16_ohm_m2": 18.0, "lowest_plasma_frequency_eV": 1.45, "highest_plasma_frequency_eV": 3.93, "resistivity_times_mean_free_path_along_best_axis_1e-16_ohm_m2": 13.1, "resistivity_times_mean_free_path_along_worst_axis_1e-16_ohm_m2": 73.1}, "structure": {"cell": {"a": 3.093, "c": 52.216}, "sites": [["Mg", "6c", 0, 0, 0.0953], ["Ti", "3a", 0, 0, 0], ["Ti", "6c", 0, 0, 0.1882], ["Ti", "6c", 0, 0, 0.2885], ["C", "3b", 0, 0, 0.5], ["C", "6c", 0, 0, 0.3582]], "relaxed_in": "r²SCAN", "starting_structure": "a calculated one, made by putting other elements into a structure from the Materials Project or the Crystallography Open Database and relaxing it with the learned potential PET-OMat"}, "ground_state": {"method": "r²SCAN", "program": "dft", "energy_above_hull_meV_per_atom": 32, "magnetic_order": "none"}, "notes_on_the_results": {"notes": ["The plasma frequency is 3.93 eV in the ab plane and 1.45 along c, with a root mean square of 3.31. On their own k-mesh, these sums have 0.43 states per eV and atom at the Fermi level.", "The resistivity times λ is 13.1 × 10⁻¹⁶ Ω m² in the ab plane and 73.1 along c, with a harmonic mean of 18.0."]}, "run_times": {"this_property": ["r²SCAN single point with band energies (10 atoms, 361 k-points, bands at 60 k-points): 11 s on 4 vCPUs (AMD EPYC).", "r²SCAN single point with band energies, 9 runs (10 atoms, 361 k-points): from 5 s (bands at 132 k-points) to 25 s (bands at 1,446 k-points) on 16 vCPUs (AMD EPYC), summing to 2.1 min.", "BoltzTraP2, band interpolation and Boltzmann transport, 5 runs (10 atoms, 7 bands): from 4 s (132 irreducible k-points) to 49 s (2,893 irreducible k-points) on 4 vCPUs (Intel Xeon), summing to 69 s.", "Together these used 40 vCPU-minutes."]}}